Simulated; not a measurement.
{"formula": "V2Mo6Cr", "space_group": "P-3m1", "property": "orbital make-up of the electronic states", "method": {"name": "r²SCAN, with Löwdin's projections of the states", "program": "our DFT code", "known_error": "In our tests on 61 crystals, our DFT code and VASP agreed within 0.05 eV on a centre and 1 point on a share nine times in ten, but another choice of orbitals often changes a share by 10 to 60% of itself, and typically moves a centre by 0.1 eV, or by 0.3 for an early metal's d and 0.7 for a metal's p."}, "notes": ["Our DFT code projects the states on free atoms' orbitals, made orthogonal by Löwdin's method, and our own script averages over energy, so counts and shares are approximate.", "A shell's centre is the mean energy of the middle 80% of its filled states, over all its element's atoms, and its marks are the means around their 10% and 90% points. Its count includes its share of the bonds, so a formally empty shell has one too.", "Energies are from the Fermi level, and states are counted down to −17 eV. A shell may have gaps between its marks, so its centre is a mean and needn't be a level. Weight in a distant band can pull a mark far out, and the centre too.", "Densities of states are of both spins, and are converged to about 5%, except beside narrow peaks and in dips. Those at the Fermi level are averaged over about 0.1 eV, so beside a steep edge they take in its tail.", "The rest of the states lies in shells that aren't named, such as most elements' outer s, or in no orbital, as between the atoms. Most metals' empty p shells aren't projected on, so their neighbours' counts and shares take in part of that weight.", "The remaining notes are on the crystal's structure and ground state.", "r²SCAN puts the magnetic metals Cr, Fe and Co too low in energy beside many of their compounds, so one that has been made can seem unstable, most of all where that element is among its competing phases."], "structure": {"cell": {"a": 4.364, "c": 7.984}, "sites": [["V", "2d", "1/3", "2/3", 0.445], ["Mo", "2c", 0, 0, 0.3338], ["Mo", "2d", "1/3", "2/3", 0.109], ["Mo", "2d", "1/3", "2/3", 0.7762], ["Cr", "1a", 0, 0, 0]], "relaxed_in": "r²SCAN", "starting_structure": "a calculated one from the Alexandria database"}, "values": {"filled_shells": {"V 3d": {"electrons_per_atom": 3.9, "centre_eV": -1.65, "lower_mark_eV": -3.7, "upper_mark_eV": -0.5}, "Mo 4d": {"electrons_per_atom": 5.2, "centre_eV": -2.73, "lower_mark_eV": -4.5, "upper_mark_eV": -1.0}, "Cr 3d": {"electrons_per_atom": 5.1, "centre_eV": -2.04, "lower_mark_eV": -4.0, "upper_mark_eV": -0.7}}, "states_at_the_fermi_level_per_eV_per_atom": 0.53, "mean_states_per_eV_per_atom_in_ranges_from_the_fermi_level": {"−1.5 to 0 eV": 1.06, "−0.3 to 0 eV": 0.56, "0 to 0.3 eV": 0.48, "0 to 1.5 eV": 0.92}, "shares_at_the_fermi_level_percent": {"Mo 4d": 43, "V 3d": 26, "Cr 3d": 15, "the rest": 15}, "states_at_the_fermi_level_per_eV_per_atom_of_its_element": {"V 3d": 0.63, "Mo 4d": 0.35, "Cr 3d": 0.72}}, "ground_state": {"method": "r²SCAN", "program": "our DFT code", "energy_above_hull_meV_per_atom": 76, "magnetic_order": "none"}, "notes_on_the_results": {"notes": ["Within 1.5 eV of the Fermi level the density of states, per eV and atom and averaged over about 0.1 eV, is highest (1.60) at −1.45 eV. Within 1.5 eV of the Fermi level it is lowest (0.46) at +0.20 eV."]}, "run_times": {"this_property": ["Our DFT code, r²SCAN single point with density of states (9 atoms, 405 k-points, 2,601-point k-mesh for the density of states): 21 s on 16 vCPUs (AMD EPYC)."]}}